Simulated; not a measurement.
{"formula": "Bi6MnSe10", "space_group": "R-3m", "property": "lattice thermal conductivity", "of": {"temperature_K": 600}, "method": {"name": "the phonons' Boltzmann equation with three-phonon, four-phonon and isotope scattering but none by spins, and wave-like tunnelling between branches, on forces from r²SCAN+rVV10", "program": "The DFT code, phono3py 4.13 and FourPhonon 1.3, with our own scripts for the force constants", "known_error": "In our tests near 300 K, some in PBEsol, crystals that were too anharmonic for this method or had imaginary modes came out at 0.3 to 4 times the measured value."}, "notes": ["The crystal is taken as perfectly ordered, and any mixing of its elements on one kind of site, as in a solid solution, would usually lower the conductivity, and greatly if their masses differ widely.", "The forces are those of the ferromagnetic state that was calculated, at 0 K. Heat that the spins carry is left out, and so is their scattering of phonons. That scattering would lower the lattice's part, above all where the spins are disordered. In our test at 300 K, MnF₂, MnO and MnTe, and NiO and Fe₂O₃ with a U, came out at 0.7 to 1.4 times their measured conductivities, but Cr₂O₃ at 3.4 times.", "An element's sites are numbered in the order in which the structure lists them.", "Wavevectors q are in the reciprocal axes of the conventional cell.", "The vibrations are calculated without spin–orbit coupling, which can shift them with such heavy atoms.", "The remaining notes are on the crystal's structure and ground state.", "The ground state leaves out spin–orbit coupling, which may narrow or close its gap.", "Without spin–orbit coupling, the gap in r²SCAN+rVV10 of a compound of Pb, Bi or Po can be far wider than the real one, as it is in PbTe and Bi₂Te₃.", "r²SCAN+rVV10 can choose the wrong magnetic order, or give one to a crystal that really has none."], "caution": "Some of these results are doubtful; see the notes after them.", "structure": {"cell": {"a": 4.109, "c": 97.428}, "sites": [["Bi", "6c", 0, 0, 0.2372], ["Bi", "6c", 0, 0, 0.2983], ["Bi", "6c", 0, 0, 0.4694], ["Mn", "3a", 0, 0, 0], ["Se", "6c", 0, 0, 0.051], ["Se", "6c", 0, 0, 0.1161], ["Se", "6c", 0, 0, 0.1811], ["Se", "6c", 0, 0, 0.3478], ["Se", "6c", 0, 0, 0.4133]], "relaxed_in": "r²SCAN+rVV10", "starting_structure": "a guess, made by putting other elements into another crystal's structure, and relaxing or resizing it with learned potentials"}, "values": {"conductivity_W_per_m_K": null}, "ground_state": {"method": "r²SCAN+rVV10", "program": "dft", "energy_above_hull_meV_per_atom": 8, "magnetic_order": "ferromagnetic", "kind_of_order_is_decided_in_this_method": false}, "notes_on_the_results": {"notes": ["The conductivity isn't settled, since at 600 K the calculated widths of its phonons are on average 8.4% of their frequencies, and we trust this perturbation theory only up to 8%. The fitted force constants give no imaginary phonon.", "Much of the heat would pass by tunnelling between modes, which this method overestimates in a crystal of weakly bound layers, chains or molecules. The solution itself came to 0.90 W/(m K), as a mean over directions. That and the figures below may be far off, and count as no values. In our tests, crystals that were too anharmonic mostly came out at 0.4 to 0.9 times their measured conductivities, but CuI at 4 times. The force constants were fitted to the forces in 82 randomly displaced supercells, without the long-range forces of Born charges, which couldn't be calculated.", "By direction, the solution came to 1.11 W/(m K) in the plane of a and b, and 0.48 along c. The lowest isn't settled, since much of it is tunnelling between modes, which this method overestimates across weakly bound layers or chains.", "The heat capacity is 1.47 MJ/(m³ K). In displacements as large as classical thermal motion's, the cubic forces are 28% of the harmonic ones. The strongest bonds set that figure, which says little of a loosely held atom. Over all the modes, most of which carry little heat, the phonons' widths are on average 8.4% of their frequencies. Four-phonon collisions make 13% of the scattering of those that carry the heat.", "Half of the heat is carried by phonons below 38 cm⁻¹, and nine tenths below 112, in a spectrum that reaches 185. Half is carried by free paths of over 8.5 nm, in modes that hold 2.1% of the heat capacity. Half is carried by phonons that are faster than 1.4 km/s, and half by those that live longer than 5.3 ps. These medians follow whichever modes still carry the heat, so more scattering can raise them.", "By frequency, in steps of 20 cm⁻¹ from zero, the shares of the heat are 15, 42, 20, 8, 3, 3, 2 and 5%, with 2% above 160. By branch, counted from the lowest at each wavevector, the first 6 carry 13, 9, 14, 6, 6 and 4%, and the other 45 together 47%.", "These are the 8 modes with the largest shares of the heat on this mesh of 441 wavevectors, each with its number of equivalent wavevectors, its frequency, speed and lifetime, and their joint share: branch 3 at q = (0, 0, 1/3), ×2, 3 cm⁻¹, 2.3 km/s, 900 ps, 3.3%; branch 1 at q = (0, 1/7, 1), ×6, 21 cm⁻¹, 1.6 km/s, 12 ps, 1.4%; branch 1 at q = (0, 1/7, 2/3), ×6, 21 cm⁻¹, 1.6 km/s, 12 ps, 1.4%; branch 1 at q = (0, 1/7, 4/3), ×6, 21 cm⁻¹, 1.6 km/s, 13 ps, 1.3%; branch 3 at q = (0, 0, 2/3), ×2, 5 cm⁻¹, 2.3 km/s, 340 ps, 1.2%; branch 1 at q = (0, 1/7, 1/3), ×6, 21 cm⁻¹, 1.3 km/s, 13 ps, 1.1%; branch 3 at q = (1/7, 0, 0), ×6, 23 cm⁻¹, 1.7 km/s, 7.8 ps, 1.1%; branch 8 at q = (0, 0, 2/3), ×2, 17 cm⁻¹, 1.8 km/s, 35 ps, 1.1%. The modes nearest Γ also stand for the longer waves that the mesh misses, so their shares, and those of the lowest frequencies, depend on the mesh.", "It would be 12% higher without four-phonon scattering, the same with one isotope of each element, and the same by relaxation times, which treat every collision as resisting the flow. Tunnelling between modes gives 29% of it, or 0.26 W/(m K), which is left out of the shares of the heat above. Our own correction for the longest sound waves, which phono3py's mesh samples poorly, has taken 29% off the conductivity. In grains of 100 nm, whose walls scatter every phonon, it is 0.81 W/(m K), or 90% as much. That includes 0.24 W/(m K) of tunnelling, which was calculated again with the walls' scattering added to the modes' widths. Of the heat in those grains, tunnelling aside, half is carried below 39 cm⁻¹ and nine tenths below 116, and the lowest three branches carry 34%. Tunnelling isn't calculated again for the mean values without four-phonon scattering and with one isotope of each element, but is held at 0.26 W/(m K).", "By the fitted force constants, the lowest optical mode at Γ is 13 cm⁻¹, moving the atoms mostly perpendicular to c, with 62% of its kinetic energy on Bi (36% on Bi2 and 15% on Bi3) and 34% on Se (11% on Se1 and 11% on Se4); and the lowest mode of the waves that double the cell, at q = (0, 0, 3/2), is 8 cm⁻¹, moving the atoms mostly perpendicular to c, with 58% of its kinetic energy on Bi (39% on Bi2 and 11% on Bi1) and 37% on Se (14% on Se1 and 14% on Se4). Under 40 cm⁻¹ the fit can be off by tens of cm⁻¹, and can hide a weak instability. A mode can be low because its atoms are heavy, so these shares needn't show which atom is held most loosely.", "At 600 K its phonons are strongly damped. Heat then also shifts their frequencies, which is left out, and can change the value by a third or more.", "A separate calculation of its harmonic spectrum, by frozen waves, found no imaginary mode at its own wavevectors.", "The remaining notes are on the crystal's structure and ground state.", "The magnetic order is undecided, since the lowest states are too close to rank with confidence.", "A further run with spin–orbit coupling ended with markedly other moments than the ground state's, which may or may not be the coupling's doing."]}, "run_times": {"this_property": ["Drawing of randomly displaced supercells: 2 s on 4 vCPUs (AMD EPYC).", "r²SCAN+rVV10 single point, 86 runs (spin-polarised): from 30 s (51 atoms, 8 k-points) to 2.3 min (85 atoms, 12 k-points) on 16 vCPUs, summing to 89 min.", "PBEsol+U single point, 4 runs (17 atoms, spin-polarised): from 9 s (25 k-points, light settings) to 22 s (49 k-points) on 4 vCPUs (AMD EPYC), summing to 60 s.", "PBEsol+U single point (17 atoms, 200 k-points, spin-polarised): 30 s on 16 vCPUs (AMD EPYC).", "PBEsol+U search for the lowest filling of the orbitals, 2 runs (17 atoms, 16 k-points, spin-polarised, light settings): 25 to 47 s each on 4 vCPUs (AMD EPYC).", "PBEsol+U relaxation, 2 runs (17 atoms, spin-polarised): 19 s (49 k-points, 7 steps) and 31 s (100 k-points, 5 steps) on 16 vCPUs (AMD EPYC).", "PBEsol+U single point with band energies, 2 runs (17 atoms, 100 k-points, spin-polarised): 14 s (bands at 10 k-points) and 29 s (bands at 58 k-points) on 16 vCPUs (AMD EPYC).", "PBEsol+U single point with band energies (17 atoms, 100 k-points, bands at 5 k-points, spin-polarised): 30 s on 4 vCPUs (AMD EPYC).", "phono3py and FourPhonon, phonon Boltzmann transport with three-phonon scattering and randomly sampled four-phonon processes, after a fit of force constants to given forces (17 atoms, 441 three-phonon q-points): 5.2 min on 16 vCPUs (AMD EPYC).", "Together these used 26 vCPU-hours."]}}